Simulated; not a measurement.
{"formula": "Cu2GeSeS2", "space_group": "Imm2", "property": "phonon spectrum", "method": {"name": "harmonic phonons by finite displacements in r²SCAN", "program": "The DFT code for the forces and phonopy 4.13 for the interpolation, with our own scripts for the force constants and sums", "known_error": "In our tests on crystals that r²SCAN makes metals without moments, the entropy at 298 K was typically 2% from the measured one and at worst 13% too low (13 crystals), the highest optical frequency at Γ, without any longitudinal shift, typically 4% and at worst 14% (14), and the zone's boundary wasn't tested."}, "notes": ["The force constants are from frozen waves at 12 distinct wavevectors, on a superlattice that is at least 10 Å across.", "The electrons are smeared by 0.15 eV, which weakens any anomaly that comes from the Fermi surface.", "The sums over the modes are given whether or not the crystal survives to each temperature, and leave out anharmonicity, thermal expansion and the electrons' part.", "The k-points can move a metal's low modes far: in our tests a denser mesh raised one by half in one metal, and made a large imaginary one real in another.", "An instability that the Fermi surface causes between the calculated wavevectors could be missed, as could a weak one to a uniform strain.", "The Debye temperature is that of a Debye spectrum with the same mean frequency, and can lie far from the usual one, which rests on the sound waves.", "The dispersion's lines are in the reciprocal axes of the conventional cell, and run from Γ up to the wave that doubles the primitive cell. A point with * is interpolated, which is least sure for the lowest branches, and can make a real mode imaginary.", "Wavevectors q are in the reciprocal axes of the conventional cell. After ≡ comes the shortest equivalent one.", "The remaining notes are on the crystal's structure and ground state.", "r²SCAN puts Cu's and Ag's filled d levels too high, so such a compound's gap is typically 0.6 to 1.1 eV too narrow, and can close."], "caution": "Some of these results are doubtful; see the notes after them.", "values": {"has_imaginary_modes": false, "highest_frequency_cm-1": 399, "optical_frequencies_at_gamma_cm-1": [69, 86, 88, 108, 129, 151, 179, 203, 233, 262, 268, 277, 281, 362, 386], "frequencies_at_zone_boundary_cm-1": {"q = (0, 0, 1) ≡ (0, 1, 0)": [50, 58, 68, 76, 80, 82, 117, 130, 141, 166, 203, 231, 266, 271, 279, 285, 361, 399], "q = (1/2, 0, 1/2)": [57, 64, 74, 90, 105, 108, 143, 155, 159, 163, 200, 231, 275, 286, 310, 312, 356, 391], "q = (1/2, 1/2, 0)": [59, 80, 85, 88, 102, 102, 140, 150, 164, 168, 200, 228, 272, 290, 309, 314, 356, 393], "q = (0, 1/2, 1/2)": [61, 62, 63, 74, 74, 85, 115, 129, 149, 176, 205, 228, 266, 270, 275, 291, 365, 394]}, "dispersion_cm-1": {"(ζ, 0, 0)": {"ζ = 0": [0, 0, 0, 69, 86, 88, 108, 129, 151, 179, 203, 233, 262, 268, 277, 281, 362, 386], "ζ = 1/4*": [40, 58, 77, 94, 99, 100, 109, 139, 156, 177, 208, 231, 269, 284, 292, 300, 360, 387], "ζ = 1/2": [55, 78, 84, 90, 101, 102, 140, 151, 161, 171, 200, 228, 272, 290, 310, 314, 357, 391], "ζ = 3/4*": [59, 75, 80, 80, 90, 102, 128, 147, 148, 164, 203, 228, 271, 286, 288, 300, 356, 397], "ζ = 1": [50, 58, 68, 76, 80, 82, 117, 130, 141, 166, 203, 231, 266, 271, 279, 285, 361, 399]}, "(0, ζ, 0)": {"ζ = 0": [0, 0, 0, 69, 86, 88, 108, 129, 151, 179, 203, 233, 262, 268, 277, 281, 362, 386], "ζ = 1/4*": [15, 23, 38, 68, 85, 87, 106, 129, 151, 178, 203, 233, 263, 269, 279, 281, 361, 390], "ζ = 1/2": [30, 44, 66, 69, 83, 86, 101, 129, 151, 173, 203, 232, 264, 270, 280, 283, 360, 397], "ζ = 3/4*": [42, 62, 62, 74, 80, 90, 105, 130, 146, 168, 203, 231, 265, 270, 279, 285, 360, 400], "ζ = 1": [50, 58, 68, 76, 80, 82, 117, 130, 141, 166, 203, 231, 266, 271, 279, 285, 361, 399]}, "(0, 0, ζ)": {"ζ = 0": [0, 0, 0, 69, 86, 88, 108, 129, 151, 179, 203, 233, 262, 268, 277, 281, 362, 386], "ζ = 1/4*": [42, 43, 67, 69, 80, 87, 97, 131, 148, 180, 204, 227, 266, 267, 277, 288, 362, 388], "ζ = 1/2": [61, 61, 62, 74, 76, 79, 113, 133, 146, 178, 205, 227, 266, 270, 275, 291, 365, 392], "ζ = 3/4*": [53, 59, 61, 70, 78, 79, 119, 141, 141, 170, 205, 232, 266, 269, 279, 285, 364, 397], "ζ = 1": [50, 58, 68, 76, 80, 82, 117, 130, 141, 166, 203, 231, 266, 271, 279, 285, 361, 399]}}, "density_of_states": {"bin_width_cm-1": 20, "percent_of_modes": [0, 1, 5, 12, 10, 7, 5, 8, 7, 2, 4, 6, 0, 8, 9, 4, 0, 4, 2, 6]}, "mean_frequency_cm-1": 188, "mean_frequency_by_element_cm-1": {"Cu": 118, "Ge": 189, "Se": 152, "S": 276}, "debye_temperature_of_the_mean_frequency_K": 361, "widest_gap_cm-1": 40, "branch_groups": [{"branches": 10, "range_cm-1": [0, 180], "kinetic_energy_percent": {"Cu": 54, "Se": 21, "Ge": 16}}, {"branches": 1, "range_cm-1": [196, 213], "kinetic_energy_percent": {"Se": 52, "Ge": 38}}, {"branches": 1, "range_cm-1": [224, 233], "kinetic_energy_percent": {"Ge": 51, "Se": 37}}, {"branches": 4, "range_cm-1": [262, 314], "kinetic_energy_percent": {"S": 85, "Cu": 13}}, {"branches": 1, "range_cm-1": [354, 365], "kinetic_energy_percent": {"S": 81, "Ge": 19}}, {"branches": 1, "range_cm-1": [386, 399], "kinetic_energy_percent": {"S": 69, "Ge": 31}}], "zero_point_energy_meV_per_atom": 35.0, "vibrational_free_energy_meV_per_atom": {"50 K": 34, "100 K": 30, "200 K": 12, "298 K": -18, "600 K": -149, "1000 K": -382}, "vibrational_entropy_J_per_K_mol_atoms": {"50 K": 4.0, "100 K": 11.5, "200 K": 24.0, "298 K": 32.8, "600 K": 49.4, "1000 K": 62.0}, "isochoric_heat_capacity_J_per_K_mol_atoms": {"50 K": 7.4, "100 K": 14.6, "200 K": 20.9, "298 K": 22.9, "600 K": 24.4, "1000 K": 24.7}, "isochoric_specific_heat_at_298_K_J_per_g_K": 0.401, "mean_on_site_force_constant_N_per_m": {"Cu": 66, "Ge": 198, "Se": 123, "S": 159}, "rms_displacement_along_one_axis_at_298_K_Å": {"Cu": 0.124, "Ge": 0.089, "Se": 0.091, "S": 0.094}, "rms_displacement_along_one_axis_at_0_K_Å": {"Cu": 0.053, "Ge": 0.041, "Se": 0.042, "S": 0.05}, "rms_displacement_by_axis_at_298_K_Å": {"Cu": {"a": 0.118, "b": 0.124, "c": 0.129}, "Ge": {"a": 0.088, "b": 0.088, "c": 0.09}, "Se": {"a": 0.089, "b": 0.098, "c": 0.086}, "S": {"a": 0.098, "b": 0.091, "c": 0.094}}}, "structure": {"cell": {"a": 3.83, "b": 11.264, "c": 5.378}, "sites": [["Cu", "4d", 0, 0.323, 0], ["Ge", "2a", 0, 0, 0.057], ["Se", "2b", 0, 0.5, 0.2689], ["S", "4d", 0, 0.1684, 0.2734]], "relaxed_in": "r²SCAN", "starting_structure": "a calculated one, made by putting other elements into a structure from the Materials Project or the Crystallography Open Database and relaxing it with the learned potential PET-OMat"}, "ground_state": {"method": "r²SCAN", "program": "dft", "energy_above_hull_meV_per_atom": 2, "magnetic_order": "none"}, "notes_on_the_results": {"notes": ["The zone's boundary is listed only where a wave doubles the cell. The softest mode there has 34% of its kinetic energy on Cu, 27% on Se, 26% on Ge and 13% on S, and moves the atoms mostly along a.", "It's calculated as a metal, without LO–TO splitting, so if the real crystal has a gap, the top of each band of modes may be too low."]}, "run_times": {"this_property": ["r²SCAN single point (6 atoms, 1,024 k-points): 65 s on 4 vCPUs (Intel Xeon).", "r²SCAN single point, 107 runs: from 15 s (6 atoms, 1,024 k-points) to 4.2 min (24 atoms, 256 k-points) on 16 vCPUs, summing to 3.1 h.", "phonopy, phonon spectrum and thermal properties from given force constants (6 atoms): 2 s on 4 vCPUs (AMD EPYC).", "phonopy, phonon density of states from given force constants (6 atoms): 1 s on 4 vCPUs (AMD EPYC).", "phonopy, phonon dispersion from given force constants (6 atoms): 1 s on 4 vCPUs (AMD EPYC).", "Together these used 50 vCPU-hours."]}}